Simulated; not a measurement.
{"formula": "LaCd", "space_group": "Pm-3m", "property": "surface energy and work function", "of": {"face": "(1 1 0)", "termination": "LaCd, with LaCd at 2.78 Å beneath it as cut"}, "method": {"name": "r²SCAN on a slab", "program": "dft", "known_error": "In our r²SCAN tests on four faces of Fe and Ni, work functions were 0.25 to 1.0 eV too low, and Fe's mean surface energy matched measurement; other magnets' are untested."}, "notes": ["The slab was started in the crystal's magnetic order, and no other was tried at the face.", "The surface stress is rough: in our test on one face of a metal, it went from 0.8 to 1.9 N/m with the mesh and the thickness.", "The cut breaks 18.3 La–Cd (3.40 Å) and 9.2 La–La (3.93 Å) bonds per nm², for the two new faces together.", "The slab is bare and stoichiometric. A learned potential (PET-OMat) chose its cut and starting positions, from which r²SCAN relaxed it, with its middle held. A reconstruction may have been missed, and no other thickness was tried."], "caution": "The crystal's structure or ground state is in some doubt; see the notes after the results.", "values": {"surface_energy_J_per_m2": 0.8, "work_function_eV": 3.15, "tensile_surface_stress_averaged_over_directions_N_per_m": 0.8, "outer_atoms_move_out_from_slab_middle_A": {"La": 0.0, "Cd": -0.15}}, "structure": {"cell": {"a": 3.93}, "sites": [["La", "1a", 0, 0, 0], ["Cd", "1b", 0.5, 0.5, 0.5]], "relaxed_in": "r²SCAN", "starting_structure": "a measured one from the Crystallography Open Database", "slab": {"atoms": 12, "thickness_A": 16.7, "surface_cell": {"a": 3.93, "b": 5.56, "gamma": 90.0}}}, "ground_state": {"method": "r²SCAN", "program": "dft", "energy_above_hull_meV_per_atom": 0, "magnetic_order": "ferromagnetic"}, "notes_on_the_results": {"notes": ["The remaining notes are on the crystal's structure and ground state.", "DFT often gives a metal weak moments that the real one lacks, so this one's may not be real."]}, "run_times": {"this_property": ["The learned potential PET-OMat, first guess at the structure, which DFT may not use (2 atoms): 10 s on 4 vCPUs (AMD EPYC).", "The learned potential PET-OMat, screening and relaxations of candidate slabs, 3 runs (at most 96 atoms): from 25 s (1 face) to 40 s (8 faces) on 16 vCPUs (AMD EPYC), summing to 97 s.", "r²SCAN relaxation in a fixed cell, 5 runs (spin-polarised, cell with vacuum): from 24 s (8 atoms, 100 k-points, 3 steps) to 2.2 min (28 atoms, 28 k-points, 4 steps) on 16 vCPUs (AMD EPYC), summing to 4.6 min.", "r²SCAN single point, 4 runs (spin-polarised, cell with vacuum): from 41 s (14 atoms, 100 k-points) to 3.5 min (28 atoms, 60 k-points) on 16 vCPUs (AMD EPYC), summing to 6.2 min.", "r²SCAN single point, 6 runs (spin-polarised): from 20 s (2 atoms, 3,332 k-points) to 2.4 min (4 atoms, 1,740 k-points) on 4 vCPUs (AMD EPYC), summing to 6.8 min.", "Together these used 3.8 vCPU-hours.", "These runs were for 5 cuts of its faces together."]}}